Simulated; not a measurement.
{"formula": "MgAg7In2Sn2", "space_group": "I4/mmm", "property": "orbital make-up of the electronic states", "method": {"name": "r²SCAN, with Löwdin's projections of the states", "program": "our DFT code", "known_error": "In our tests on 61 crystals, our DFT code and VASP agreed within 0.05 eV on a centre and 1 point on a share nine times in ten, but another choice of orbitals often changes a share by 10 to 60% of itself, and typically moves a centre by 0.1 eV, or by 0.3 for an early metal's d and 0.7 for a metal's p."}, "notes": ["Our DFT code projects the states on free atoms' orbitals, made orthogonal by Löwdin's method, and our own script averages over energy, so counts and shares are approximate.", "A shell's centre is the mean energy of the middle 80% of its filled states, over all its element's atoms, and its marks are the means around their 10% and 90% points. Its count includes its share of the bonds, so a formally empty shell has one too.", "Energies are from the Fermi level, and states are counted down to −12 eV, or −17 for In 5s, In 5p, Sn 5s and Sn 5p. A shell may have gaps between its marks, so its centre is a mean and needn't be a level. Weight in a distant band can pull a mark far out, and the centre too.", "Densities of states are of both spins, and are converged to about 5%, except beside narrow peaks and in dips. Those at the Fermi level are averaged over about 0.1 eV, so beside a steep edge they take in its tail.", "The rest of the states lies in shells that aren't named, such as most elements' outer s, or in no orbital, as between the atoms. Most metals' empty p shells aren't projected on, so their neighbours' counts and shares take in part of that weight.", "These states are calculated without spin–orbit coupling, which would split In 5p and Sn 5p.", "The remaining notes are on the crystal's structure and ground state.", "r²SCAN puts grey tin, the reference for Sn, about 0.1 eV per atom too far below white tin, the metal (against the real difference in Mehl et al., arXiv:2010.07168). So a metal's formation energy can be about 0.1 eV too high for each Sn atom, as our fit to measured intermetallics also finds, with a wide scatter. That changes its energy above the hull only where elemental Sn is a competing phase."], "structure": {"cell": {"a": 3.979, "c": 31.406}, "sites": [["Mg", "2a", 0, 0, 0], ["Ag", "2b", 0, 0, 0.5], ["Ag", "4e", 0, 0, 0.2707], ["Ag", "8g", 0, 0.5, 0.0689], ["In", "4e", 0, 0, 0.3623], ["Sn", "4e", 0, 0, 0.1821]], "relaxed_in": "r²SCAN", "starting_structure": "a calculated one from the Alexandria database"}, "values": {"filled_shells": {"Ag 4d": {"electrons_per_atom": 9.8, "centre_eV": -5.06, "lower_mark_eV": -6.2, "upper_mark_eV": -4.0}, "In 5s": {"electrons_per_atom": 1.4, "centre_eV": -5.4, "lower_mark_eV": -9.0, "upper_mark_eV": -1.2}, "In 5p": {"electrons_per_atom": 2.2, "centre_eV": -3.4, "lower_mark_eV": -8.1, "upper_mark_eV": -0.5}, "Sn 5s": {"electrons_per_atom": 1.6, "centre_eV": -6.86, "lower_mark_eV": -9.5, "upper_mark_eV": -1.9}, "Sn 5p": {"electrons_per_atom": 2.6, "centre_eV": -3.01, "lower_mark_eV": -6.8, "upper_mark_eV": -0.5}}, "states_at_the_fermi_level_per_eV_per_atom": 0.34, "mean_states_per_eV_per_atom_in_ranges_from_the_fermi_level": {"−1.5 to 0 eV": 0.34, "−0.3 to 0 eV": 0.33, "0 to 0.3 eV": 0.34, "0 to 1.5 eV": 0.33}, "shares_at_the_fermi_level_percent": {"Sn 5p": 30, "In 5p": 21, "Ag 4d": 7, "In 5s": 5, "Sn 5s": 3, "the rest": 33}, "states_at_the_fermi_level_per_eV_per_atom_of_its_element": {"Ag 4d": 0.042, "In 5s": 0.11, "In 5p": 0.43, "Sn 5s": 0.063, "Sn 5p": 0.59}}, "ground_state": {"method": "r²SCAN", "program": "our DFT code", "energy_above_hull_meV_per_atom": 123, "magnetic_order": "none"}, "notes_on_the_results": {"notes": ["Within 1.5 eV of the Fermi level the density of states, per eV and atom and averaged over about 0.1 eV, is highest (0.37) at −1.20 eV. Within 1.5 eV of the Fermi level it is lowest (0.25) at −1.45 eV.", "The remaining notes are on the crystal's structure and ground state.", "The crystal's relaxation began in space group C2/m with 12 atoms in the primitive cell, and ended within 0.03 Å of the higher symmetry of space group I4/mmm."]}, "run_times": {"this_property": ["Our DFT code, r²SCAN single point with density of states (12 atoms, 9×9×9 k-mesh, 17×17×17 k-mesh for the density of states): 13 min on 16 vCPUs (Intel Xeon)."]}}